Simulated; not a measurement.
{"formula": "Zn4SeS3", "space_group": "P-43m", "property": "a dopant's or impurity's charge states, levels and formation energy", "of": {"defect": "O on Se's site"}, "series": ["Guests on Se's site in Zn4SeS3 (P-43m)", "O on Se's site in different crystals"], "results": {"r²SCAN": {"method": {"name": "r²SCAN supercell at one k-point, searched from several starting structures in PBEsol, corrected for its size, and set against HSE06's band edges, with the energies of the states that are stable or nearly so from a larger supercell of 96 atoms", "program": "VASP 6.6.1 for the supercells and the alignment of the band edges, and our DFT code for the host's permittivities, gap in HSE06 and competing phases, with our own scripts for the search, the relaxations and the size correction", "known_error": "As it's run here, against 16 measured levels of s and p elements on a site (12 in Si or Ge), this method was 0.09 eV off on average, or 7% of the gap (34% at worst), where guessing mid-gap is 31% off. That passed our mark. It gave no value for 2 more. The tests of the method as it's run here weren't blind: the calculation, and our rules for which values count, were refined after results on those cases had been seen, though nothing was fitted to them. Formation energies were checked only for 8 interstitial 3d metals in Si, and were 0.43 eV (16%) from measured ones on average, and mostly too low.", "formation_energies": "They are VASP's, all raised by 0.07 eV, which is our DFT code's difference from it on single points at a charge of 0, each with its own elements. That is because VASP's PAW files here are lighter."}, "values": {"host_band_gap_in_HSE06_eV": 3.03, "stable_charges": [0], "transition_levels": [], "formation_energy_with_fermi_level_at_valence_band_top_eV": {"0": 0.73, "-1": 4.28, "-2": 7.66}, "formation_energy_with_fermi_level_in_mid_gap_eV": 0.73, "growth_for_these_energies": {"favours_the_defect": "most", "chemical_potentials_from_elements_at_0_K_eV": {"O": -1.85, "Se": -0.27}, "in_equilibrium_with": ["the phases into which the crystal would decompose, in its place", "solid ZnSe from the Materials Project", "solid ZnO from the Materials Project"]}}, "bader_charges": {"method": "Bader's partition of r²SCAN's density in our DFT code, on VASP's structures and spins, in units of e. They are usually much smaller than formal charges.", "by_the_cell's_charge": {"0": {"guest": -1.26, "atom_that_it_replaces": -0.84, "nearest_neighbours": [{"element": "Zn", "count": 4, "mean_charge": 1.05, "in_the_perfect_crystal": 0.93}]}}}, "second_code": {"method": "Our DFT code repeated the stable states in r²SCAN as single points on VASP's structures and spins, with its own PAW files and its own energies of the elements. It then searched each for a lower electronic state, with the spin free and the atoms held. The structures, the band edges, any change in a larger supercell and any hydrogen-like estimate are taken from the first calculation, so those aren't checked.", "formation_energy_from_the_elements_in_mid_gap": {"VASP_eV": -0.93, "dft_eV": -0.85, "difference_as_percent": 8.0}, "search_by_charge": {"0": "It found no state more than 0.05 eV lower."}}}, "HSE06": {"method": {"name": "HSE06 supercell at one k-point, with the atoms relaxed from where r²SCAN left them after a search in PBEsol, and corrected for its size, with r²SCAN's changes of energy in a larger supercell of 96 atoms", "program": "Our DFT code, after the semilocal runs in VASP 6.6.1, with our own scripts for the search, the relaxations and the size correction", "known_error": "As it's run here, against 18 measured levels of s and p elements on a site (13 in Si or Ge), this method was 0.08 eV off on average, or 9% of the gap (36% at worst), and mostly too high, where guessing mid-gap is 32% off. That passed our mark. The tests of the method as it's run here weren't blind: the calculation, and our rules for which values count, were refined after results on those cases had been seen, though nothing was fitted to them."}, "values": {"host_band_gap_eV": 3.03, "stable_charges": [0], "transition_levels": []}}, "DD-RSH-CAM": {"method": {"name": "DD-RSH-CAM supercell at one k-point, with the atoms relaxed from where r²SCAN left them after a search in PBEsol, and corrected for its size, with r²SCAN's changes of energy in a larger supercell of 96 atoms", "program": "Our DFT code, after the semilocal runs in VASP 6.6.1, with our own scripts for the search, the relaxations and the size correction", "known_error": "As it's run here, against 16 measured levels of s and p elements on a site (13 in Si or Ge), this method was 0.10 eV off on average, or 10% of the gap (42% at worst), and mostly too high, where guessing mid-gap is 31% off. That passed our mark. It gave no value for 2 more. The tests of the method as it's run here weren't blind: the calculation, and our rules for which values count, were refined after results on those cases had been seen, though nothing was fitted to them."}, "values": {"host_band_gap_eV": 3.71, "stable_charges": [0], "transition_levels": []}}}, "formation_energy_from_the_elements_in_mid_gap": {"about": "The guest comes from its element at 0 K, and any atom that it replaces returns to its own, so no compound limits their chemical potentials. The Fermi level is in the middle of HSE06's gap, and each method has its own lowest charge there. The elements have r²SCAN's structures and magnetic orders in each method, but for weak moments and moves worth under 0.05 eV, and any change that r²SCAN found in a larger supercell is added in each. Unless it's noted otherwise, the r²SCAN and rev-vdW-DF2 values are VASP's, shifted by our DFT code's difference from it on single points in r²SCAN. The HSE06 value comes from the same code and supercells as its levels, with no dispersion forces. The rev-vdW-DF2 value comes from single points in VASP on r²SCAN's structures and spins, at each charge within 0.5 eV of the lowest in r²SCAN. HSE06's and rev-vdW-DF2's formation energies haven't been checked against measurements.", "r²SCAN": {"program": "VASP, shifted towards our DFT code", "charge": 0, "energy_eV": -0.85}, "HSE06": {"program": "our DFT code", "charge": 0, "energy_eV": -0.8, "by_charge_with_fermi_level_at_valence_band_top_eV": {"0": -0.8}}, "rev-vdW-DF2": {"program": "VASP, shifted towards our DFT code", "charge": 0, "energy_eV": -1.24}, "agreement": {"on_the_sign": "they agree", "spread_eV": 0.44, "spread_as_percent_of_the_mean_size": 46}}, "explaining_quantities": {"about": "These are for the first supercell, and the charges that came out stable, except those whose energy is only an estimate. Each functional relaxes from the last one's structure, and stops once it's predicted to gain under 8 meV more (16 in r²SCAN, after its first step), so distances may be a few hundredths of an Å off its own minimum, or still the last one's. One k-point can split bonds that should be equal, by as much as 6% for a soft centre in a narrow gap, and so a splitting of that size doesn't show a real distortion. A guest's move off its site may be false too. Orbitals are Kohn–Sham ones at the supercell's one k-point, which misses the band edges, and count from that functional's own valence-band top with no correction for the cell's charge, so they aren't transition levels. The nearest atoms needn't all be bonded.", "host_band_edges_on_r²SCAN's_structure_with_the_mean_potentials_aligned": {"r²SCAN": {"valence_band_top_eV": 0.0, "conduction_band_bottom_eV": 2.4}, "HSE06": {"valence_band_top_eV": -0.42, "conduction_band_bottom_eV": 2.62}}, "host_static_permittivity_in_r²SCAN_principal_values": [8.8, 8.8, 8.8], "r²SCAN": {"moments_and_shares": "within VASP's atomic spheres", "nearest_atoms_of_the_replaced_atom_Å": {"Zn": [2.42, 2.42, 2.43, 2.43]}, "by_charge": {"0": {"no_atom_moved_in_this_functional": true, "nearest_atoms_Å": {"Zn": [2.07, 2.07, 2.07, 2.07]}, "guest_off_its_site_Å": 0.01, "largest_move_of_a_host_atom_Å": 0.36, "the_cell's_moment_μB": 0, "highest_filled_orbital": {"eV": -0.48, "percent_on_the_guest": 0}, "lowest_empty_orbital": {"eV": 3.02, "percent_on_the_guest": 9}}}}, "HSE06": {"moments_and_shares": "Hirshfeld's and Voronoi's, in our DFT code", "nearest_atoms_of_the_replaced_atom_Å": {"Zn": [2.42, 2.42, 2.42, 2.42]}, "by_charge": {"0": {"nearest_atoms_Å": {"Zn": [2.06, 2.06, 2.06, 2.06]}, "guest_off_its_site_Å": 0.01, "largest_move_of_a_host_atom_Å": 0.37, "the_cell's_moment_μB": 0, "highest_filled_orbital": {"eV": -0.49, "percent_on_the_guest": 0}, "lowest_empty_orbital": {"eV": 3.77, "percent_on_the_guest": 12}}}}, "DD-RSH-CAM": {"moments_and_shares": "Hirshfeld's and Voronoi's, in our DFT code", "nearest_atoms_of_the_replaced_atom_Å": {"Zn": [2.42, 2.42, 2.42, 2.42]}, "by_charge": {"0": {"nearest_atoms_Å": {"Zn": [2.03, 2.03, 2.03, 2.03]}, "guest_off_its_site_Å": 0.01, "largest_move_of_a_host_atom_Å": 0.4, "the_cell's_moment_μB": 0, "highest_filled_orbital": {"eV": -0.45, "percent_on_the_guest": 0}, "lowest_empty_orbital": {"eV": 4.44, "percent_on_the_guest": 12}}}}}, "structure": {"host": {"relaxed_in": "r²SCAN", "relaxed_by": "our DFT code", "cell": {"a": 5.459}, "sites": [["Zn", "4e", 0.2564, 0.2564, 0.2564], ["Se", "1a", 0, 0, 0], ["S", "3c", 0, 0.5, 0.5]], "starting_structure": "an ordered model of a disordered alloy, made by putting other elements into a structure from the Materials Project or the Crystallography Open Database and relaxing it with the learned potential PET-OMat"}, "defect_in_r²SCAN": {"supercell_vectors_Å": [[-5.459, -5.459, 5.459], [-5.459, 5.459, 5.459], [-5.459, 0.0, -10.918]], "the_16_nearest_atoms_from_the_guest_by_charge_Å": {"0": [["Zn", 1.2, 1.2, 1.19], ["Zn", 1.19, -1.19, -1.2], ["Zn", -1.2, -1.19, 1.19], ["Zn", -1.2, 1.19, -1.19], ["S", -0.01, -2.66, 2.65], ["S", 2.66, -0.01, 2.65], ["S", -0.01, 2.65, 2.66], ["S", 2.65, -2.66, -0.01], ["S", 0.0, 2.65, -2.67], ["S", 2.66, 2.66, -0.02], ["S", 0.0, -2.66, -2.66], ["S", -2.67, 2.65, 0.01], ["S", -2.67, -0.01, -2.66], ["S", -2.66, -2.66, 0.0], ["S", -2.67, -0.01, 2.68], ["S", 2.67, -0.01, -2.69]]}}}, "notes": {"on all the methods": ["Charges from +2 to −2 were calculated, in a supercell of 48 atoms whose images lie 9.5 Å apart. There, at one mean-value k-point, away from Γ, VASP relaxed 25 defect structures with PBEsol, and then, with r²SCAN, the best at each charge that the defect held. A relaxation stops, often at its first step in the second functional, once it is predicted to gain under 4 meV more in the first or 8 meV in the second (16 after its first step), and that gain is counted. One that runs out of steps may have up to 50 meV left. The size correction (after Kumagai and Oba) uses a static permittivity of 8.8. Of the structures in PBEsol, 4 began from random distortions, at a charge of 0. Where PBEsol left other forms near the best there, the lowest few were relaxed in r²SCAN too. Last, three in PBEsol began from the best structure of a nearby charge. That stage found no clearly lower state that is counted.", "An electron that might trap itself beside it wasn't sought.", "Only the nearest neighbours are listed, so longer bonds may be left out.", "Every value leaves out spin–orbit coupling, which in r²SCAN narrows the host's gap by 0.05 eV (2%).", "The host was relaxed with its symmetry kept. On a coarser k-mesh that both codes took, VASP's gap with the supercell's PAW files differs from our DFT code's in HSE06 by −0.020 eV (−0.7%), and in DD-RSH-CAM by −0.018 eV (−0.5%).", "DD-RSH-CAM's share of exact exchange comes from the electronic permittivity in r²SCAN, and wasn't made self-consistent. Fitted to the screening in the random-phase approximation on r²SCAN's bands, its inverse range is 1.28 Å⁻¹.", "The search can still miss a lower structure. In 91 settled defects of a random sample, twelve further random starting structures at each charge that they held lowered the least energy at some Fermi level by over 0.1 eV in 11, in r²SCAN's first supercell. The median of those falls was 0.4 eV (17% of the gap), and the largest 1.9 eV. Counting unstable charges too, 27 of 424 states fell by over 0.1 eV. This record's values include no such further random structures.", "To scale any error here, 0.1 eV is 3.3% of this crystal's gap in HSE06. The tests and other runs of ours that the methods' notes cite mostly used earlier builds of the programs."], "on r²SCAN": ["Aligned by the mean electrostatic potential, HSE06's valence-band top lies 0.42 eV below r²SCAN's, and its conduction-band bottom 0.21 eV above r²SCAN's, whose gap is 2.40 eV with the supercell's settings. Unless it is said below, a deep level stays put while those edges move, so its depth changes by that edge's shift.", "With r²SCAN, VASP also relaxed the states that are stable or nearly so in a larger supercell, of 96 atoms whose images lie 13.4 Å apart, and corrected them likewise. That changed their energies by −0.01 eV at 0. The results include those changes, while the structures are the first cell's. Any other charge takes the change of the nearest one that was repeated. Counting from the valence-band top, the first cell alone gave no level in the gap.", "The defect is neutral at every Fermi level, with no level in the gap. No positive state was found to be stable in the gap (though the crossing (+2/0) lies only 0.44 eV inside the valence band).", "At a charge of 0, it has 4 Zn at 2.07 Å, where Se had 4 Zn at 2.42 Å.", "These energies put the crystal 8 meV per atom above its competing phases of other formulas, which is within the functional's error, so it is taken as level with them, which narrows the chemical potentials' range or fixes them.", "O₂ is taken as no richer than at 1000 K and 1 bar, and all else is at 0 K.", "HSE06 often makes so wide a gap too narrow, by a few tenths of an eV or, in the widest, by over 2 eV, so levels may lie further from one edge or both than is given, and one just inside the true gap may be missed. The edges' error also passes into the formation energies of charged states, and of those with a shallow or localised carrier.", "The chemical potentials rest on energies at 0 K in r²SCAN, by our DFT code, of the elements, the host and any competing phases, each relaxed within its symmetry and searched for lower magnetic states in small cells. Those phases were picked from lists of known and predicted crystals by earlier calculations and learned potentials' estimates, so one may have been missed. Unmeasured cells that seem to be only the host with a little of the guest weren't counted.", "The formation energy depends only on the difference between the two chemical potentials, and other pairs may give the same."], "on HSE06": ["Our DFT code then relaxed the perfect cell and four of the defect's structures in HSE06, on the same lattice. The perfect cell's atoms moved by up to 0.01 Å, which gained 0.00 eV, and the defect's structures were given the same moves beforehand. The valence-band top and the gap of 3.03 eV are HSE06's by our DFT code for the crystal's own cell, whose atoms were relaxed likewise, but on a k-mesh and with its symmetry kept. That hardly changed the gap.", "At each structure's end our DFT code searched for a lower electronic state, with the net spin free. The atoms were held in that search, so it can miss a state that is lower only once they have moved. For the states that count it found none more than 0.03 eV lower.", "With r²SCAN, VASP also relaxed the states that are stable or nearly so in a larger supercell, of 96 atoms whose images lie 13.4 Å apart, and corrected them likewise. That changed their energies by −0.01 eV at 0. HSE06 wasn't run in that cell, and its energies at those charges are given the same changes. Any other charge takes the change of the nearest one that was repeated.", "The defect is neutral at every Fermi level, with no level found in the gap. No positive state was found to be stable in the gap (though the crossing (+2/0) lies only 0.37 eV inside the valence band). No negative state was found to be stable in the gap.", "Counting from the valence-band top, the study from r²SCAN's energies, in the same gap, has no level in the gap.", "At a charge of 0, it has 4 Zn at 2.06 Å, where Se had 4 Zn at 2.42 Å.", "At a charge of +2 it can rearrange, but the best such structure that was found misses being stable by 0.74 eV where it comes nearest: it has 4 Zn at 1.93 to 2.08 Å, where Se had 4 Zn at 2.42 Å, and 2 S atoms have moved 0.9 Å off their sites, and two S have formed a bond of 2.12 Å.", "The defect's own relaxation in HSE06 gained 0.02 eV at +2, 0.00 eV at 0, 0.00 eV at −1 and 0.02 eV at −2.", "HSE06 often makes so wide a gap too narrow, by a few tenths of an eV or, in the widest, by over 2 eV, so levels may lie further from one edge or both than is given, and one just inside the true gap may be missed."], "on DD-RSH-CAM": ["Our DFT code then relaxed the perfect cell and four of the defect's structures in DD-RSH-CAM, on the same lattice. The perfect cell's atoms moved by up to 0.01 Å, which gained 0.00 eV, and the defect's structures were given the same moves beforehand. The valence-band top and the gap of 3.71 eV are DD-RSH-CAM's by our DFT code for the crystal's own cell, whose atoms were relaxed likewise, but on a k-mesh and with its symmetry kept. That widened the gap by 0.01 eV. DD-RSH-CAM's share of exact exchange falls from 100% at short range to 18% at long range, which is the inverse of the crystal's electronic permittivity, and is half way between at 0.4 Å.", "At each structure's end our DFT code searched for a lower electronic state, with the net spin free. The atoms were held in that search, so it can miss a state that is lower only once they have moved. For the states that count it found none more than 0.03 eV lower.", "With r²SCAN, VASP also relaxed the states that are stable or nearly so in a larger supercell, of 96 atoms whose images lie 13.4 Å apart, and corrected them likewise. That changed their energies by −0.01 eV at 0. DD-RSH-CAM wasn't run in that cell, and its energies at those charges are given the same changes. Any other charge takes the change of the nearest one that was repeated.", "The defect is neutral at every Fermi level, with no level found in the gap. No positive state was found to be stable in the gap (though the crossing (+2/0) lies only 0.05 eV inside the valence band). No negative state was found to be stable in the gap (though the crossing (0/−1) lies only 0.46 eV inside the conduction band).", "Counting from the valence-band top, the study from r²SCAN's energies, in HSE06's gap of 3.0 eV, has no level in the gap.", "At a charge of 0, it has 4 Zn at 2.03 Å, where Se had 4 Zn at 2.42 Å.", "At a charge of +2 it can rearrange, but the best such structure that was found misses being stable by 0.09 eV where it comes nearest: it has 4 Zn at 1.92 to 2.05 Å, where Se had 4 Zn at 2.42 Å, and 2 S atoms have moved 0.9 Å off their sites, and two S have formed a bond of 2.11 Å.", "The defect's own relaxation in DD-RSH-CAM gained 0.04 eV at +2, 0.03 eV at 0, 0.03 eV at −1 and 0.05 eV at −2."]}, "run_times": ["HSE06 single point, with a search for lower states, in our DFT code (48 atoms): 503 s on 8 vCPUs (Intel Xeon).", "HSE06 relaxation, with a search for lower states, in our DFT code, 5 runs (48 atoms): 136 to 830 s each on 8 vCPUs (AMD EPYC, Intel Xeon).", "HSE06 band edges of the host in our DFT code, 2 runs (8 atoms): 14 to 27 s each on 16 vCPUs (AMD EPYC, Intel Xeon).", "HSE06 relaxation of the host's own cell in our DFT code (8 atoms): 12 s on 8 vCPUs (AMD EPYC).", "DD-RSH-CAM single point, with a search for lower states, in our DFT code (48 atoms): 513 s on 8 vCPUs (Intel Xeon).", "DD-RSH-CAM relaxation, with a search for lower states, in our DFT code, 5 runs (48 atoms): 238 to 2,401 s each on 8 vCPUs (AMD EPYC, Intel Xeon).", "DD-RSH-CAM band edges of the host in our DFT code, 2 runs (8 atoms): 21 to 25 s each on 16 vCPUs (AMD EPYC).", "DD-RSH-CAM relaxation of the host's own cell in our DFT code (8 atoms): 11 s on 8 vCPUs (AMD EPYC).", "HSE06 single point of a reference in our DFT code, 2 runs (2 to 3 atoms): 10 to 26 s each on 8 vCPUs (AMD EPYC).", "r²SCAN single point, with a search for lower states, in our DFT code, 2 runs (48 atoms): 59 to 67 s each on 8 vCPUs (Intel Xeon).", "r²SCAN single point of a reference in our DFT code, 2 runs (2 to 3 atoms): 4 to 9 s each on 8 vCPUs (AMD EPYC)."]}